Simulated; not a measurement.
{"formula": "Cs2ZrO3", "space_group": "Cmcm", "property": "relaxed structure and formation energy", "method": {"name": "r²SCAN", "program": "dft", "known_error": "On oxides and halides in our tests, it missed measured formation enthalpies by 0.07 eV per atom and volumes by 1% on average. Its competing phases and elements may have used any of our builds. Put on one zero, their energies agreed within 0.13 meV per atom in nine of ten, but about one magnetic run in fifty ended in another state."}, "notes": ["A learned potential took the relaxation's first steps, and DFT finished it. No distortion of lower symmetry was looked for, except any that an order of spins or orbitals brings, so the crystal may be unstable against one.", "The hull is built from a list of measured and predicted phases of these elements, in the same method. Most of those were relaxed by a learned potential and then loosely by DFT, which in a few left the potential's cell as it was.", "In our tests the cohesive energies of 22 transition metals missed by 0.4 eV per atom on average, and a compound carries its elements' errors in proportion.", "A label such as O1 counts that element's sites, in the structure's order.", "The formation energy is relative to bcc Cs, ω-Zr (lower in r²SCAN than its usual form) and O₂ molecules.", "Our list of phases has no other structure of this formula, so none was compared.", "The relaxed crystal is itself among the listed phases, one from the Materials Project.", "The gap in r²SCAN is typically 20 to 30% too narrow, by our tests."], "values": {"formation_energy_eV_per_atom": -2.667, "energy_above_hull_meV_per_atom": 0, "cohesive_energy_eV_per_atom": 5.26, "band_gap_eV": 4.44, "gap_is_direct": true, "least_direct_gap_eV": 4.44, "density_g_per_cm3": 5.15, "volume_Å3_per_atom": 21.77, "magnetic_order": "none", "dimensions_of_bonding": 3, "is_polar": false, "nearest_neighbours_Å": {"Zr–O": 1.92, "Cs–O": 3.06}, "neighbours": {"Cs": "7 O at 3.06 to 3.51 Å [1 more O at 4.08 Å]", "Zr": "5 O (1 at 1.92 and 4 at 2.10 Å) [ZrO₅ square pyramid]", "O1": "1 Zr at 1.92 Å and 6 Cs (2 at 3.06 and 4 at 3.51 Å)", "O2": "2 Zr at 2.10 Å (101° apart) and 4 Cs (2 at 3.11 and 2 at 3.16 Å)"}, "shortest_distances_of_other_pairs_Å": {"Zr–Zr": 3.24, "Cs–Cs": 3.71, "Cs–Zr": 3.85}, "lowest_mixture_of_other_formulas": [{"formula": "Cs2Zr2O5", "space_group": "C2/m", "share_of_atoms": 0.5, "formation_energy_eV_per_atom": -2.991, "structure_is_from": "Alexandria"}, {"formula": "Cs4ZrO4", "space_group": "P2_1/c", "share_of_atoms": 0.5, "formation_energy_eV_per_atom": -2.203, "structure_is_from": "the Materials Project"}], "energy_above_that_mixture_meV_per_atom": -70}, "measured": ["Measured: density 5.2 g/cm³ (orthorhombic, theoretical (X-ray) density)."], "structure": {"cell": {"a": 11.35, "b": 7.73, "c": 5.954}, "sites": [["Cs", "8g", 0.1632, 0.1459, 0.25], ["Zr", "4c", 0, 0.5833, 0.25], ["O", "4c", 0, 0.8313, 0.25], ["O", "8e", 0.3824, 0, 0]], "relaxed_in": "r²SCAN", "before_relaxation": {"source": "a calculated one from the Materials Project", "space_group": "Cmcm", "cell": {"a": 11.362, "b": 7.732, "c": 5.952}, "sites": [["Cs", "8g", 0.1632, 0.1458, 0.25], ["Zr", "4c", 0, 0.5836, 0.25], ["O", "4c", 0, 0.832, 0.25], ["O", "8e", 0.3825, 0, 0]]}}, "notes_on_the_results": {"notes": ["Through its 5 O, Zr shares edges with 2 Zr. That count leaves out Cs.", "No moments survive from a start with parallel spins.", "The band gap is direct, at the zone-boundary point k = (1, 0, 0). Here k is in the reciprocal axes of the conventional cell."]}, "run_times": {"relaxation_and_ground_state": ["r²SCAN single point, 2 runs (12 atoms): 14 s (36 k-points, spin-polarised) and 15 s (160 k-points) on 4 vCPUs (AMD EPYC).", "r²SCAN relaxation (12 atoms, 36 k-points, 5 steps): 14 s on 4 vCPUs (AMD EPYC).", "r²SCAN single point with band energies, 2 runs (12 atoms, 36 k-points): 13 s (bands at 33 k-points) and 16 s (bands at 56 k-points) on 4 vCPUs (AMD EPYC).", "Together these used 4.8 vCPU-minutes."]}}